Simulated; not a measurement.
{"formula": "YRuIr2B", "space_group": "P4/mmm", "property": "Mössbauer parameters", "of": {"nucleus": "99Ru"}, "method": {"name": "r²SCAN", "program": "dft", "known_error": "In our tests its isomer shifts missed 11 measured ones by 0.06 mm/s on average, of a range of 1.9."}, "notes": ["The parameters are for atoms at rest. Velocities are for the γ ray of 89.4 keV. The coupling is eQVzz, for the excited level's tabulated quadrupole moment Q of +231 mb (Stone, IAEA, INDC(NDS)-0833, 2021).", "The isomer shift is against Ru metal, from the density at the nucleus by a straight line that is fitted to the measured shifts of 11 sites. Four of those are complex ions, which we calculated in salts of our own choice. We haven't compared this nucleus's calculated couplings with measured ones.", "Spin–orbit coupling is left out, which can move the gradients at and beside Ir. In our tests it moved some heavy elements' by next to nothing, and Bi's in Bi₂Se₃ by over half."], "structure": {"cell": {"a": 4.164, "c": 4.231}, "sites": [["Y", "1a", 0, 0, 0], ["Ru", "1c", 0.5, 0.5, 0], ["Ir", "2e", 0, 0.5, 0.5], ["B", "1d", 0.5, 0.5, 0.5]], "relaxed_in": "r²SCAN", "starting_structure": "a calculated one from the Alexandria database"}, "values": {"sites": {"Ru": {"isomer_shift_mm_per_s": -0.43, "quadrupole_coupling_mm_per_s": -0.29, "Vzz_1e21_V_per_m2": -3.71, "asymmetry": 0, "Vzz_axis": "along c (towards a neighbouring B)"}}}, "ground_state": {"method": "r²SCAN", "program": "dft", "energy_above_hull_meV_per_atom": 67, "magnetic_order": "none"}, "notes_on_the_results": {"notes": ["By Löwdin's projections, Ru's d orbitals hold 7.36 electrons, and dxy + dx²−y² − (dxz + dyz)/2 − dz² is +0.38, with z along the axis of Vzz. These counts move charge from anions to cations, so they compare only between sites with like neighbours, and to about 0.03 electron. A positive imbalance makes Vzz more positive, but uneven p orbitals, which aren't counted, often outweigh it."]}, "run_times": {"this_property": ["r²SCAN single point with electric field gradients, 2 runs (5 atoms): 10 s (2,420 k-points) and 18 s (5,096 k-points) on 4 vCPUs (AMD EPYC).", "r²SCAN single point (5 atoms, 1,152 k-points): 16 s on 4 vCPUs (Intel Xeon).", "Together these used 2.9 vCPU-minutes."]}}